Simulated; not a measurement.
{"fragment": "cyclo[SiSiSi]", "formula": "Si3", "face": "Ir(111)", "about": "Part of a survey of atoms and small clusters of C, B, Si and P, some with N or O, which a precursor or co-reactant might leave in the thermal atomic layer deposition of Ir on itself. The slab was cut from the crystal at rev-vdW-DF2's lattice (a = 3.859 Å), and is 11.1 Å thick, with its lowest 67% of atoms held. In rev-vdW-DF2's tests of this slab with Cl, CO and an adatom, a finer k-mesh than the energies' moved an energy of adsorption by up to 0.02 eV (1.0%), a wider cell (where the site was the same) by 0.05 eV (2.3%), and more held layers by 0.06 eV (2.9%), where the percentages are of those energies' mean size.", "method": "Plane-wave PAW DFT. rev-vdW-DF2 made the structures and vibrations, from starts that learned potentials proposed, and r²SCAN+rVV10, optB88-vdW and RPBE are single points on those structures. optB88-vdW is close kin to rev-vdW-DF2, so their agreement shows little, and RPBE has no dispersion, so it binds large fragments too weakly. A star marks what is adsorbed. Each fragment is alone in its cell on a clean face, where a film that grows is crowded and rough. Energies are electronic, with no zero-point energy unless they say so. The slab is Ir96, with its lowest 64 atoms held, in a cell of 1.03 nm² by 25 Å, with a dipole correction. Its k-mesh is 2×2 shifted for structures and 3×3 shifted for energies, which are extrapolated from a Gaussian smearing of 0.2 eV. Each energy had a search for lower electronic states. rev-vdW-DF2's also tested for a magnet, and the other methods have spin only where it found one. Free molecules and solids were relaxed in rev-vdW-DF2 too, in cells and meshes of their own, and each method has one cutoff for them and the slab. Atoms count as bonded within 1.22 times the sum of their covalent radii plus 0.1 Å, and hollows of different stacking aren't told apart. Wavenumbers are with the slab held still, so by the reduced mass the stretch of a bond to one of its atoms is too low, by up to about half where that atom is much the lighter.", "search": "The learned potential PET-MAD relaxed 112 starts, which were made by docking it at random sites. Another learned potential relaxed 144 more starts. DFT relaxed 2 of the proposed structures.", "known_errors": ["Against 9 binding energies of H, O and small molecules on Ru, Rh and Ir, derived from measurements, the mean absolute error was 0.33 eV (29% of the mean size) in rev-vdW-DF2, 0.49 (43%) in r²SCAN+rVV10, 0.33 (29%) in optB88-vdW and 0.29 (25%) in RPBE. In rev-vdW-DF2, all of them were too strong. RPBE's error is mostly that of NH₃ and two alkanes, which it binds too weakly or not at all. In rev-vdW-DF2, 7 differences between them of over 0.2 eV (0.61 on average) were 25% off, and 100% had the right sign. So rev-vdW-DF2 missed our pass mark (0.2 eV and 25%, with differences under 50% off and 85% right in sign). Trends between faces are barely tested. No measured case had a halogen, a precursor or a large ligand, or was on Mo or a compound.", "No measured case had B, Si, P, a bare cluster or a C–C scission, and the error in an energy of formation grows with each atom.", "A random 75 early fragments were searched again, about three times as hard and from another seed. In rev-vdW-DF2 that found a state over 0.1 eV lower (3% of a mean formation energy) in 6 of them, by at most 0.8 eV. The larger ones among them had had about 50 to 65 starts on PET-MAD, where later ones have 112."], "first_starts_that_became_something_else_on_PET-MAD": {"3 Si*": 103, "Si2* + Si*": 9}, "formation_energy_eV": {"reaction": "3 SiH4(g) → cyclo[SiSiSi]* + 6 H2(g)", "rev-vdW-DF2": -4.45, "r²SCAN+rVV10": -4.65, "optB88-vdW": -4.02, "RPBE": -3.36, "range": "1.29 eV, 31% of their mean size (0.63 eV without RPBE)", "signs": "agree"}, "formation_energy_per_atom_eV": {"rev-vdW-DF2": -1.48, "r²SCAN+rVV10": -1.55, "optB88-vdW": -1.34, "RPBE": -1.12}, "in_rev-vdW-DF2": {"bonded": "Si to 3 Ir (×3)", "bonds_to_the_slab_Å": {"Si1–Ir(s)": [2.37, 2.44, 2.44], "Si2–Ir(s)": [2.37, 2.44, 2.44], "Si3–Ir(s)": [2.37, 2.44, 2.44]}, "own_bonds_Å": {"Si1–Si2": 2.9, "Si1–Si3": 2.89, "Si2–Si3": 2.9}, "bader_charge_e": 2.46, "bader_charges_e": {"Si1": 0.82, "Si2": 0.82, "Si3": 0.82}, "work_function_eV": {"clean": 5.75, "with_it": 5.38}, "d_band_centre_of_the_bonded_atoms_when_clean_eV": -2.13, "largest_move_of_a_slab_atom_Å": 0.11, "wavenumbers_cm-1": "157 181 182 210 212 221 307 308 319", "poses_and_their_eV_above_it_on_the_structures_mesh": [["Si to 3 Ir (×3)", 0.0], ["Si to 3 Ir (×3)", 0.14]], "structure_Å": "Si1 0.00 0.00 1.88; Si2 2.90 -0.01 1.88; Si3 1.44 2.50 1.88; Ir(s) -1.34 -0.77 0.08; Ir(s) 1.45 -0.80 0.09; Ir(s) 0.02 1.65 0.08; Ir(s) 4.23 -0.77 0.08; Ir(s) 2.86 1.65 0.09; Ir(s) 1.44 4.04 0.08"}, "doubts": ["Some of these results are doubtful; see the notes after them."], "notes_on_the_results": {"doubts": ["It has Si and Si 2.90 Å apart, well beyond a single bond, so they're neighbours with at most a weak bond, and parting them may be no more than a hop."]}, "run_times": ["a search for a fragment's poses with the learned potential PET-MAD (99 atoms): 428 s on 16 vCPUs (AMD EPYC).", "relaxations with a learned potential, and not DFT (99 atoms): 9 s on one shared H100.", "rev-vdW-DF2 relaxation of a slab, 3 runs (96 to 99 atoms): 58 to 123 s each on 16 vCPUs (AMD EPYC).", "rev-vdW-DF2 single point on a slab, with a search for lower electronic states, 3 runs (96 to 99 atoms): 31 to 629 s each on 16 vCPUs (AMD EPYC, Intel Xeon).", "r²SCAN+rVV10 single point on a slab, with a search for lower electronic states, 2 runs (96 to 99 atoms): 200 to 257 s each on 16 vCPUs (AMD EPYC).", "optB88-vdW single point on a slab, with a search for lower electronic states, 2 runs (96 to 99 atoms): 49 to 83 s each on 16 vCPUs (AMD EPYC).", "RPBE single point on a slab, with a search for lower electronic states, 2 runs (96 to 99 atoms): 59 to 73 s each on 16 vCPUs (AMD EPYC).", "rev-vdW-DF2 force constants of an adsorbate by finite differences in the DFT code (99 atoms): 774 s on 16 vCPUs (Intel Xeon)."]}